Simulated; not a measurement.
{"formula": "In2TaF8", "space_group": "P-1", "property": "optical response and colour of a metal", "method": {"name": "r²SCAN+rVV10", "program": "dft", "known_error": "In our tests on 21 metals, its reflectance near 633 nm missed the measured one by 4 percentage points in the median, but by 19 to 28 in copper, TiN and AuAl₂, and in an earlier test by 38 in VN."}, "notes": ["The spectrum is that of independent particles, without local fields or spin–orbit coupling. The free electrons' damping isn't calculated, but taken as 0.1 eV. The transitions between bands are smeared by 0.1 eV, and their lifetimes, which would smooth peaks and dips, are left out.", "A reflectance is a flat surface's at normal incidence, and the colour is that of its mirror reflection in daylight. They and ε are means over polarisations. The film is free-standing and has that mean ε, and the sunlight is AM1.5G. The sphere is far smaller than the wavelength, and a value for a range is a mean over photon energy. The dip is the lowest clear local minimum from 390 to 750 nm, and its place is only rough.", "The lowest plasmon is taken as the first energy at which ε₁ rises through zero with an ε₂ under 2, or under 5 if that zero is sharp. The strongest peak of energy loss can lie far higher."], "caution": "The crystal's structure or ground state is in some doubt; see the notes after the results.", "values": {"unscreened_plasma_energy_of_free_electrons_eV": 1.95, "least_unscreened_plasma_energy_over_polarisations_eV": 0.57, "polarisation_of_plasmon_and_onset": "in the direction in which the crystal conducts best", "lowest_plasmon_eV": 1.11, "interband_onset_eV": 1.17, "width_of_clear_window_above_plasmon_eV": 0.06, "reflectance_percent": {"450 nm": 10, "550 nm": 6, "633 nm": 5, "650 nm": 4}, "permittivity_at_633_nm": {"ε1": 2.3, "ε2": 0.43}, "dip_in_reflectance": {"wavelength_nm": 720, "reflectance_percent": 4}, "interband_ε2": {"0.5 eV": 0.0, "0.75 eV": 0.0, "1 eV": 0.08, "1.25 eV": 0.87, "1.5 eV": 0.83, "2 eV": 0.36, "3 eV": 0.59, "5 eV": 1.2}, "colour_CIELAB": {"L*": 29, "a*": 2, "b*": -13, "C*": 13}, "sunlight_absorbed_by_an_opaque_piece_percent": 83, "daylight_through_a_10_nm_film_percent": 96, "width_of_hyperbolic_range_eV": 0.83, "absorption_of_a_small_sphere_in_water_um2_per_um3": {"400 to 700 nm": 1.6, "700 to 1350 nm": 7.4}, "mean_interband_ε2_from_800_to_2500_nm": 0.37}, "structure": {"cell": {"a": 4.535, "b": 5.954, "c": 7.485, "alpha": 65.83, "beta": 82.91, "gamma": 69.51}, "sites": [["In", "2i", 0.3647, 0.2819, 0.4464], ["Ta", "1a", 0, 0, 0], ["F", "2i", 0.0831, 0.1338, 0.1715], ["F", "2i", 0.1835, 0.6225, 0.527], ["F", "2i", 0.302, 0.117, 0.8186], ["F", "2i", 0.3064, 0.6629, 0.1322]], "relaxed_in": "r²SCAN+rVV10", "starting_structure": "a calculated one from the Alexandria database"}, "ground_state": {"method": "r²SCAN+rVV10", "program": "dft", "energy_above_hull_meV_per_atom": 72, "magnetic_order": "none"}, "notes_on_the_results": {"notes": ["The free electrons' plasma energy is 1.95 eV (2.5 at 42° from b, 2.2 at 22° from a and 0.6 nearly perpendicular to the ab plane). The plasmon is given for light polarised in the direction in which the crystal conducts best. With the transitions between bands, the lowest plasmon lies at 1.11 eV, where that polarisation's ε₁ rises through zero and ε₂, with the free electrons' part, is 1.1.", "Up to 8 eV, the mean ε₂ of the transitions between bands has 6 peaks, of which the lowest in energy and the most prominent are 0.93 at 1.4 eV, 2.6 at 3.4 eV, 1.7 at 4.4 eV and 3.9 at 7.8 eV. For light polarised in the direction in which the crystal conducts best, the ε₂ of the transitions between bands first reaches 1 at 1.17 eV. It stays under 1 from the plasmon up to 1.17 eV, which is a clear window of 0.06 eV, less than the transitions are smeared by.", "At 633 nm, depending on the polarisation, the reflectance runs from 1 to 7%, a contrast of 6 points.", "Between 0.5 and 5 eV, a small sphere of it in water absorbs with its most prominent peak at 0.88 eV, where its cross-section for each volume is 61 μm² per μm³ and ε is −3.8 + 0.83i for the polarisation that absorbs most. The sphere's plasmon needs ε₁ near −3.5 and a small ε₂.", "From 0.33 eV to 1.16 eV the crystal is hyperbolic: ε₁ is negative for one polarisation and positive for another, and in both larger in size than ε₂. The loss matters least at 0.74 eV, where ε is −6.9 + 1.4i at 49° from a and 3.2 + 0.09i perpendicular to the ab plane. Its lower end is set by the positive ε₁, and just beyond it ε is 0.71 + 0.89i nearly perpendicular to the ab plane. Its upper end is set by the negative ε₁, and just beyond it ε is −0.58 + 0.62i nearly perpendicular to the bc plane.", "The remaining notes are on the crystal's structure and ground state.", "The crystal's relaxation moved far from the starting structure.", "The ground state's Fermi level lies about 1.4 eV above a gap of about 1.6 eV, with 1 electron between them for every 11 atoms, and about 0.5 eV below a gap of about 0.5 eV, with 1 hole between them for every 11 atoms.", "In our runs, under 1% of the halogen-rich crystals that began from a measured structure were metals without moments. So the real crystal may distort, split its valences or take moments, and have a gap, though HSE06 seldom opened one in such a metal's own structure."]}, "run_times": {"this_property": ["r²SCAN+rVV10 single point with independent-particle optics (11 atoms, 420 k-points, 106 bands, k·p interpolation between the k-points): 48 s on 16 vCPUs (AMD EPYC)."]}}